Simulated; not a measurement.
{"formula": "ScNiPdZn", "space_group": "F-43m", "property": "plasma frequency and Fermi velocity", "method": {"name": "r²SCAN", "program": "The DFT code and BoltzTraP2 26.3.1", "known_error": "In our tests on 28 metals, its plasma frequencies missed the measured ones by 13% in the median and were mostly too high, most of all in the magnets Fe and FeSn, at 1.7 and 2.6 times the measured."}, "notes": ["BoltzTraP2 interpolated the bands from 120 irreducible k-points. The sums over the Fermi surface are at 300 K, without spin–orbit coupling. The plasma frequency is Drude's, unscreened. All electrons are taken to have one mean free path λ, which isn't calculated. Correlations that make electrons heavier are left out."], "structure": {"cell": {"a": 6.165}, "sites": [["Sc", "4a", 0, 0, 0], ["Ni", "4c", 0.25, 0.25, 0.25], ["Pd", "4d", 0.75, 0.75, 0.75], ["Zn", "4b", 0.5, 0.5, 0.5]], "relaxed_in": "r²SCAN", "starting_structure": "a calculated one from the Open Quantum Materials Database"}, "values": {"plasma_frequency_eV": 6.3, "rms_fermi_velocity_1e5_m_per_s": 6.05, "resistivity_times_mean_free_path_1e-16_ohm_m2": 7.71}, "ground_state": {"method": "r²SCAN", "program": "dft", "energy_above_hull_meV_per_atom": 61, "magnetic_order": "none"}, "notes_on_the_results": {"notes": ["On their own k-mesh, these sums have 0.61 states per eV and atom at the Fermi level."]}, "run_times": {"this_property": ["r²SCAN single point with band energies, 3 runs (4 atoms, 9×9×9 k-mesh): from 7 s (bands at 56 k-points) to 16 s (bands at 320 k-points) on 4 vCPUs (AMD EPYC), summing to 30 s.", "BoltzTraP2, band interpolation and Boltzmann transport, 2 runs (4 atoms, 3 bands): 7 s (56 irreducible k-points) and 8 s (120 irreducible k-points) on 4 vCPUs (AMD EPYC).", "Together these used 3.0 vCPU-minutes."]}}